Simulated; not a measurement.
{"formula": "Mg2TaCo5B2", "space_group": "P4/mbm", "property": "relaxed structure and formation energy", "method": {"name": "r²SCAN", "program": "dft", "known_error": "On magnetic metals in our tests, it missed measured formation enthalpies by 0.08 eV per atom and volumes by 2% on average. Its competing phases and elements may have used any of our builds. Put on one zero, their energies agreed within 0.13 meV per atom in nine of ten, but about one magnetic run in fifty ended in another state."}, "notes": ["A learned potential took the relaxation's first steps, and DFT finished it. No distortion of lower symmetry was looked for, except any that an order of spins or orbitals brings, so the crystal may be unstable against one.", "The values with spin–orbit coupling rest on a further run, with no atom moved and the spins started along c. All the others leave it out.", "The hull is built from a list of measured and predicted phases of these elements, in the same method. Most of those were relaxed by a learned potential and then loosely by DFT, which in a few left the potential's cell as it was.", "In our tests the cohesive energies of 22 transition metals missed by 0.4 eV per atom on average, and a compound carries its elements' errors in proportion.", "The states at the Fermi level are averaged over about 0.1 eV.", "A label such as Co1 counts that element's sites, in the structure's order.", "Our list of phases has no other structure of this formula, so none was compared.", "r²SCAN puts the magnetic metals Cr, Fe and Co too low in energy beside many of their compounds, so one that has been made can seem unstable, most of all where that element is among its competing phases. In our tests, the formation energies of CoSb, Co₂P, Zr₂Co, HfCo₂, FeGe, FeSi and Cr₃Si lay about 0.1 to 0.2 eV per atom above measured ones, but those of Pt's alloys with Cr or Fe (CrPt₃, FePt, FePt₃ and Fe₃Pt) lay about as far below.", "r²SCAN can give a metal moments that are too large, or that the real one lacks, and can choose the wrong order."], "structure": {"cell": {"a": 8.798, "c": 2.878}, "sites": [["Mg", "4g", 0.1771, 0.6771, 0], ["Ta", "2a", 0, 0, 0], ["Co", "2c", 0, 0.5, 0.5], ["Co", "8j", 0.0692, 0.2245, 0.5], ["B", "4g", 0.3822, 0.8822, 0]], "relaxed_in": "r²SCAN", "before_relaxation": {"source": "a calculated one from the Alexandria database", "space_group": "P4/mbm", "cell": {"a": 8.853, "c": 2.904}, "sites": [["Mg", "4g", 0.1771, 0.6771, 0], ["Ta", "2a", 0, 0, 0], ["Co", "2c", 0, 0.5, 0.5], ["Co", "8j", 0.0694, 0.2247, 0.5], ["B", "4g", 0.3828, 0.8828, 0]]}}, "values": {"formation_energy_eV_per_atom": -0.143, "energy_above_hull_meV_per_atom": 109, "cohesive_energy_eV_per_atom": 4.88, "band_gap_eV": 0.0, "states_at_fermi_level_per_eV_per_atom": 0.29, "unenhanced_sommerfeld_coefficient_mJ_per_K2_per_mol_of_atoms": 0.68, "density_g_per_cm3": 8.14, "volume_Å3_per_atom": 11.14, "magnetic_order": "antiferromagnetic", "kind_of_order_is_decided_in_this_method": true, "net_moment_μB_per_formula_unit": 0.0, "formation_energy_with_spin_orbit_eV_per_atom": -0.146, "band_gap_with_spin_orbit_eV": 0.0, "states_at_fermi_level_with_spin_orbit_per_eV_per_atom": 0.29, "dimensions_of_bonding": 3, "is_polar": false, "nearest_neighbours_Å": {"Co–B": 2.04, "Ta–Co": 2.52, "Mg–B": 2.55}, "neighbours": {"Mg": "3 B (1 at 2.55 and 2 at 2.65 Å), 10 Co (2 at 2.63, 4 at 2.69 and 4 at 2.74 Å) and 2 Mg at 2.88 Å", "Ta": "8 Co at 2.52 Å and 2 Ta at 2.88 Å", "Co1": "4 B at 2.05 Å, 4 Co at 2.50 Å and 4 Mg at 2.63 Å", "Co2": "2 B at 2.04 Å (90° apart), 2 Co at 2.50 and 2.57 Å, 2 Ta at 2.52 Å and 4 Mg (2 at 2.69 and 2 at 2.74 Å)", "B": "6 Co (4 at 2.04 and 2 at 2.05 Å) and 3 Mg (1 at 2.55 and 2 at 2.65 Å)"}, "shortest_distances_of_other_pairs_Å": {"Mg–Ta": 3.24}, "lowest_mixture_of_other_formulas": [{"formula": "TaCoB2", "space_group": "Pnma", "share_of_atoms": 0.4, "formation_energy_eV_per_atom": -0.63, "structure_is_from": "our own calculations"}, {"formula": "Co", "share_of_atoms": 0.4}, {"formula": "Mg", "share_of_atoms": 0.2}], "energy_above_that_mixture_meV_per_atom": 109}, "notes_on_the_results": {"notes": ["The formation energy is relative to hcp Mg, bcc Ta, ferromagnetic fcc Co (lower in r²SCAN than its usual form) and α-rhombohedral B.", "It has no gap, as the valence and conduction bands overlap, by at least 0.45 eV.", "With spin–orbit coupling it has no gap, as the valence and conduction bands overlap by at least 0.43 eV. Without it there is none, as they overlap by at least 0.45 eV. The two overlaps come from different k-points, so a change in them needn't all be the coupling's."]}, "run_times": {"relaxation_and_ground_state": ["The learned potential PET-OMat, first guess at the structure, which DFT may not use (20 atoms): 8 s on 4 vCPUs (Intel Xeon).", "r²SCAN single point, 2 runs (20 atoms): 15 s (40 k-points, spin-polarised) and 16 s (224 k-points, light settings) on 4 vCPUs (Intel Xeon).", "r²SCAN single point, 8 runs (spin-polarised): from 9 s (20 atoms, 256 k-points, light settings) to 1.9 min (80 atoms, 64 k-points, light settings) on 16 vCPUs, summing to 6.0 min.", "r²SCAN relaxation, 2 runs (spin-polarised, 5 steps): 27 s (20 atoms, 162 k-points) and 2.4 min (40 atoms, 117 k-points) on 16 vCPUs (Intel Xeon).", "r²SCAN single point, 4 runs (spin-polarised, light settings): from 47 s (40 atoms, 128 k-points) to 8.4 min (40 atoms, 162 k-points) on 16 vCPUs, summing to 17 min.", "r²SCAN single point with band energies, 3 runs (40 atoms, 192 k-points, spin-polarised): from 85 s (bands at 27 k-points) to 3.1 min (bands at 100 k-points) on 16 vCPUs (Intel Xeon), summing to 6.2 min.", "r²SCAN single point with density of states (40 atoms, 48 k-points, 384-point k-mesh for the density of states, spin-polarised): 54 s on 16 vCPUs (AMD EPYC).", "r²SCAN+SOC single point with density of states (40 atoms, 48 k-points, 384-point k-mesh for the density of states): 12 min on 16 vCPUs (Intel Xeon).", "r²SCAN+SOC single point with band energies (40 atoms, 48 k-points, bands at 15 k-points): 3.7 min on 16 vCPUs (Intel Xeon).", "Together these used 13 vCPU-hours."]}}